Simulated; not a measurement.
{"formula": "BaPt2Sb2", "space_group": "C2/m", "property": "surface energy and work function", "of": {"face": "(0 0 1)", "terminations": ["half a plane of Ba, with Sb at 1.33 Å beneath it as cut", "half a plane of Ba, with Pt at 1.42 Å beneath it as cut"]}, "method": {"name": "r²SCAN on a slab", "program": "dft", "known_error": "In our r²SCAN tests, work functions were 0.2 eV too low on average and up to 0.7 (37 faces of 16 crystals), and five elements' mean surface energies within 21% of measurement; compounds' are untested."}, "notes": ["The surface stress is rough: in our test on one face of a metal, it went from 0.8 to 1.9 N/m with the mesh and the thickness.", "The cut leaves half of one plane on each side, and a face that ends in a whole plane can have very different values.", "The cut breaks 17.3 Ba–Pt (3.37 to 3.71 Å), 17.3 Ba–Sb (3.54 to 3.76 Å) and 4.3 Pt–Sb (2.75 Å) bonds per nm², for the two new faces together.", "The slab's two sides differ, so its energy and stress are their means, and any pair of numbers is in the order of the terminations.", "The slab is bare and stoichiometric. A learned potential (PET-OMat) chose its cut and starting positions, from which r²SCAN relaxed it, with its middle held. A reconstruction may have been missed, and no other thickness was tried.", "The values leave out spin–orbit coupling."], "structure": {"cell": {"a": 6.792, "b": 6.809, "c": 10.544, "beta": 91.49}, "sites": [["Ba", "4i", 0.2452, 0, 0.2459], ["Pt", "4g", 0, 0.2126, 0], ["Pt", "4i", 0.2532, 0, 0.6198], ["Sb", "4h", 0, 0.2502, 0.5], ["Sb", "4i", 0.2769, 0, 0.8805]], "relaxed_in": "r²SCAN", "starting_structure": "a calculated one from the Open Quantum Materials Database", "slab": {"atoms": 20, "thickness_A": 10.5, "surface_cell": {"a": 6.79, "b": 6.81, "gamma": 90.0}}}, "values": {"mean_surface_energy_J_per_m2": 0.87, "work_function_eV": [1.86, 1.59], "mean_tensile_surface_stress_averaged_over_directions_N_per_m": -0.6, "outer_atoms_move_out_from_slab_middle_A": [{"Ba": -0.28}, {"Ba": -0.27}]}, "ground_state": {"method": "r²SCAN", "program": "dft", "energy_above_hull_meV_per_atom": 0, "magnetic_order": "none"}, "notes_on_the_results": {"notes": ["Another cut of this face gives 0.96 J/m², as the mean of its two sides."]}, "run_times": {"this_property": ["The learned potential PET-OMat, first guess at the structure, which DFT may not use (10 atoms): 8 s on 4 vCPUs (AMD EPYC).", "The learned potential PET-OMat, screening and relaxations of candidate slabs, 4 runs (at most 112 atoms): from 26 s (1 face) to 5.3 min (14 faces) on 16 vCPUs, summing to 7.7 min.", "r²SCAN relaxation in a fixed cell, 7 runs (cell with vacuum): from 50 s (10 atoms, 64 k-points, 4 steps) to 2.9 min (60 atoms, 12 k-points, 10 steps) on 16 vCPUs (AMD EPYC), summing to 11 min.", "r²SCAN single point, 12 runs: from 28 s (10 atoms, 144 k-points, cell with vacuum) to 3.2 min (60 atoms, 30 k-points, cell with vacuum) on 16 vCPUs (AMD EPYC), summing to 16 min.", "Together these used 9.4 vCPU-hours.", "These runs were for 7 cuts of its faces together."]}}